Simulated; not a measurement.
{"formula": "Sr3ZnCoO6", "space_group": "C2/c", "property": "orbital make-up of the electronic states", "method": {"name": "r²SCAN+U (U = 2.3 eV on Co), with Löwdin's projections of the states", "program": "our DFT code", "known_error": "In our tests on eleven compounds of Cr to Ni, VASP's U, which acts on other orbitals than our DFT code's, gave the d states 1 to 9 points more of the valence edge, in one made the lowest empty state another band's, and moved the d states' centre up by up to 0.4 eV and the anion's p down by up to 0.6 in the five where those were compared, while another choice of orbitals often changes a share by 10 to 60% of itself."}, "notes": ["Our DFT code projects the states on free atoms' orbitals, made orthogonal by Löwdin's method, and our own script averages over energy, so counts and shares are approximate.", "A shell's centre is the mean energy of the middle 80% of its filled states, over all its element's atoms, and its marks are the means around their 10% and 90% points. Its count includes its share of the bonds, so a formally empty shell has one too.", "What a shell has below the lowest energy that is counted, as in the 2s bands of N, O and F, is left out, so its count can be short.", "In our tests against measurement (in arXiv:1505.05245 and arXiv:2007.11150), r²SCAN put the d states of Zn and Cd 1.6 to 3.2 eV too high.", "Energies are from the valence-band top, and states are counted down to −12 eV, or −17 for Zn 3d. A shell may have gaps between its marks, so its centre is a mean and needn't be a level. Weight in a distant band can pull a mark far out, and the centre too.", "The U lowers the filled states of the shell that it acts on and raises the empty ones, so these figures depend on its size.", "The shares of the highest filled and the lowest empty state are means over any states that are degenerate with them. Those within 0.3 eV can differ, since a flatter band nearby can outweigh that state.", "The rest of the states lies in shells that aren't named, such as most elements' outer s, or in no orbital, as between the atoms. Most metals' empty p shells aren't projected on, so their neighbours' counts and shares take in part of that weight.", "The empty d shell of Sr is projected on for the shares, and not for the counts.", "The d shell of Sr is wide enough to take in part of the neighbours' states, so its weight in the filled states can be too high.", "The remaining notes are on the crystal's structure and ground state.", "The crystal's structure is within 0.1 Å of space group R-3c.", "In our tests on oxides, the gap in r²SCAN with a U missed measured ones by 0.5 eV on average, and was about as often too wide as too narrow.", "r²SCAN+U can choose the wrong magnetic order, or give one to a crystal that really has none.", "With a U, an order of the d orbitals can distort a crystal far more than it really does."], "caution": "The crystal's structure or ground state is in some doubt; see the notes after the results.", "structure": {"cell": {"a": 9.019, "b": 9.495, "c": 6.632, "beta": 93.65}, "sites": [["Sr", "4e", 0, 0.1143, 0.25], ["Sr", "8f", 0.1827, 0.4318, 0.3858], ["Zn", "4e", 0, 0.7476, 0.25], ["Co", "4c", 0.25, 0.25, 0], ["O", "8f", 0.0702, 0.3442, 0.0441], ["O", "8f", 0.1321, 0.0929, 0.9143], ["O", "8f", 0.2231, 0.3151, 0.7237]], "relaxed_in": "r²SCAN+U (U = 2.3 eV on Co)", "starting_structure": "a measured one from the Crystallography Open Database"}, "values": {"filled_shells": {"Zn 3d": {"electrons_per_atom": 9.9, "centre_eV": -4.67, "lower_mark_eV": -5.1, "upper_mark_eV": -2.7}, "Co 3d": {"electrons_per_atom": 6.9, "centre_eV": -3.42, "lower_mark_eV": -5.4, "upper_mark_eV": -0.8}, "O 2p": {"electrons_per_atom": 5.2, "centre_eV": -1.99, "lower_mark_eV": -4.4, "upper_mark_eV": -0.4}}, "shares_within_0.3_eV_of_the_valence_band_top_percent": {"O 2p": 81, "Zn 3d": 7, "Co 3d": 7, "Sr 4d": 3, "the rest": 2}, "shares_within_0.3_eV_of_the_conduction_band_bottom_percent": {"Co 3d": 78, "O 2p": 16, "Sr 4d": 3, "the rest": 2}, "shares_of_the_highest_filled_state_percent": {"O 2p": 81, "Zn 3d": 8, "Co 3d": 6, "Sr 4d": 2, "the rest": 2}, "shares_of_the_lowest_empty_state_percent": {"Co 3d": 77, "O 2p": 16, "Sr 4d": 5, "the rest": 2}}, "ground_state": {"method": "r²SCAN+U", "program": "our DFT code", "energy_above_hull_meV_per_atom": 0, "magnetic_order": "antiferromagnetic", "kind_of_order_is_decided_in_this_method": false}, "notes_on_the_results": {"notes": ["The remaining notes are on the crystal's structure and ground state.", "The crystal's relaxation began in space group R-3c with 22 atoms in the primitive cell, and didn't keep that symmetry.", "One compound that might be among its lowest competing phases, Sr₅Co₄O₁₂ (from the Materials Project, space group P-3c1, with 126 atoms in its primitive cell), went uncalculated, so the energy above the hull may be too low.", "The magnetic order is undecided, since the lowest states are too close to rank with confidence.", "The electrons with a U may settle in several states, and this is the lowest that a search found in this cell."]}, "run_times": {"this_property": ["Our DFT code, r²SCAN+U single point with density of states, 2 runs (22 atoms, 4×4×4 k-mesh, 9×9×9 k-mesh for the density of states, spin-polarised): 2.3 to 12 min each on 16 vCPUs (AMD EPYC).", "Of these, the runs added for the analysis of the shells (methods run: r²SCAN+U) used 36 vCPU-minutes.", "Of these, the runs added for the analysis of the band edges (methods run: r²SCAN+U) used 3.1 vCPU-hours.", "A calculation may also rest on runs that weren't added for it."]}}